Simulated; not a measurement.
{"title": "On CuCl₂(001), one Cu atom takes 2 SCH₃ in exchange for the surface's halide", "sort": "ligand exchange", "process": "A model of a step in thermal atomic layer etching. Materials and reagents are varied systematically, so this pair needn't be a known or workable etch.", "surface": "CuCl₂(001). The reacting atom is one of the top Cu atoms, chosen for its low coordination. It starts with 4 Cl as neighbours, of which no Cl is terminal.", "notation": "Each energy is that of its equation's right side less the left, so it's negative where energy is released. What isn't in square brackets is a gas.", "series": [{"series": "On chlorides, heavier halides and chlorinated surfaces, a metal atom takes 2 SCH₃ in exchange for the surface's halide", "what_changes": "the surface", "here": "CuCl₂(001)"}, {"series": "On CuCl₂(001), one Cu atom takes 2 of an anionic ligand in exchange for the surface's halide", "what_changes": "the ligand", "here": "SCH₃"}, {"series": "On CuCl₂(001), one Cu atom takes one SCH₃ after another", "what_changes": "their number", "here": 2}, {"series": "On chlorides, heavier halides and chlorinated surfaces, a metal atom takes as many SCH₃ as its valence", "what_changes": "the surface", "here": "CuCl₂(001)"}], "method": {"slab": "The slab was cut from the crystal, at r²SCAN+rVV10's lattice, as a stoichiometric and nonpolar one whose ending the learned potential PET-MAD chose. Both its sides were relaxed in r²SCAN+rVV10 before its lowest atoms were held. Its ions start in high spin, all parallel. The searches for lower electronic states keep that order, and no Hubbard U is used. For this record DFT relaxed all but the 30 held atoms of the slab's 90 (Cu₃₀Cl₆₀), in a periodic cell of 13.04 by 13.04 Å at 101° (1.67 nm²) that is 27.5 Å high.", "dft": "Plane-wave PAW DFT in our DFT code, with a cutoff of 570 eV (around which the plane waves fade out), the Γ point alone, Gaussian smearing of 0.02 eV and a dipole correction. Each gas is one molecule in a box, at the same cutoff. Structures were converged on r²SCAN+rVV10's own forces, to 0.03 eV/Å unless a doubt says otherwise, by our optimiser, in which a learned potential only chooses the next point. Each energy is then a single point with a search for lower electronic states, magnetic ones included. The values in HSE06-D3(BJ), rev-vdW-DF2 and RPBE are such single points on r²SCAN+rVV10's structures, and not those methods' own minima or saddles. RPBE has no dispersion term, so can put a state that dispersion binds, as it does a large adsorbed molecule, far too high.", "search": "Each changed surface was searched with the potential PET-MAD-S 1.6, learned from r²SCAN without spin, with D3(BJ) added, in 144 to 480 relaxations from random starts, short hot dynamics, ligands placed anew and hops of anions. The lowest forms were then annealed and ranked again by a second learned potential, for further starts. Only forms in which every ligand is whole and bonded to the reacting atom, and no other metal atom has moved by over 1.6 Å, were counted. Those counts include a deeper search, from new starts and with more moves of anions, for the surface with 2 SCH₃ on its Cu atom and 2 Cl fewer and the surface without its Cu atom and 2 Cl. The vacancy was also searched without the limit on moves, which gained 0.1 eV at most. Molecules' shapes and spins were searched with the learned potential OrbMol-v2. DFT relaxed the lowest one or few of each, and its own lowest is given. A lower form may exist.", "crystal": "The bulk crystal is CuCl₂ in the space group C2/m, relaxed in r²SCAN+rVV10, with a 7×7×4 mesh of k-points. It starts as a ferromagnet, and its largest moment in μB ends at 0.7 in HSE06-D3(BJ), 0.5 in RPBE, 0.5 in rev-vdW-DF2 and 0.6 in r²SCAN+rVV10."}, "known_errors": ["This sort missed our check against the temperatures at which chlorosilanes and TiCl₄ begin to etch fluoride powders, which tests only an order. Over 17 cases, the energy of an atom's whole removal from one flat face in r²SCAN+rVV10 put 28 of 38 like pairs (74%) in the measured order, where the mark was 75% and chance gives 50%. Those cases rest on seven slabs, and no other ligand or sort of surface was tested.", "A search with twice the effort and another seed led DFT to a form of one of the changed surfaces over 0.1 eV lower in 11 of 46 repeated cases (by up to 1.33 eV). Those repeats were made without any deeper search. On halides, slabs with 1.5 to 2.1 times the atoms changed 12 cases' energies by 0.076 eV on average (2.1% of their mean size), and by at most 0.22. VASP, on the same structures and where it found the same total moments, changed 26 cases' energies by 0.035 eV on average (1.3% of their mean size), and by at most 0.18. A finer k-mesh changed 24 cases' energies by 0.007 eV on average (0.2% of their mean size), and by at most 0.08.", "With two or more ligands on the atom, one search alone can miss a far lower form. ", "Molecules and crystals passed our check of the changes between like cases, against measured or tabulated enthalpies, which include the vibrations that these energies lack. r²SCAN+rVV10's mean errors, with their shares of the enthalpies' mean size, were 0.17 eV (5%) for 19 sublimations of halides, 0.10 eV (9%) for 13 gaseous dimers and adducts, 0.31 eV (33%) for 9 gas reactions that each exchange two to four F for Cl (half of it from InF₃ alone) and 0.33 eV (35%) for 4 reactions that form gaseous acetylacetonates. In the first two groups its values mostly lie above the enthalpies. On r²SCAN+rVV10's structures the four shares were 4, 8, 50 and 52% in HSE06-D3(BJ); 11, 10, 39 and 46% in rev-vdW-DF2; 43, 42, 41 and 53% in RPBE; 4, 5, 35 and 24% in ωB97M-V.", "Energies are electronic ones, extrapolated to no smearing, with no zero-point, thermal or entropy terms and no spin–orbit coupling. They hold for this slab and coverage, and the slab's size wasn't varied for this case.", "These are differences between minima. No barrier was calculated, nor any decomposition of the ligands, and each gas is the one written molecule, though some would condense or form larger ones."], "values": [{"quantity": "energy to take up the last ligand from its acid", "definition": "[the surface with 1 SCH₃ on its Cu atom and 1 Cl fewer] + CH₃SH → [the surface with 2 SCH₃ on its Cu atom and 2 Cl fewer] + HCl", "eV": {"r²SCAN+rVV10": -0.22, "HSE06-D3(BJ)": -0.2, "rev-vdW-DF2": -0.34, "RPBE": 0.0}, "agreement": "The 3 methods with dispersion agree on the sign, and span 0.14 eV, or 64% of r²SCAN+rVV10's value."}, {"quantity": "energy for the atom to leave with its ligands", "definition": "[the surface with 2 SCH₃ on its Cu atom and 2 Cl fewer] → [the surface without its Cu atom and 2 Cl] + Cu(SCH₃)₂", "eV": {"r²SCAN+rVV10": 4.07, "HSE06-D3(BJ)": 4.3, "rev-vdW-DF2": 3.44, "RPBE": 1.3}, "agreement": "The 3 methods with dispersion agree on the sign, and span 0.86 eV, or 21% of r²SCAN+rVV10's value. RPBE, without dispersion, has the same sign as r²SCAN+rVV10."}, {"quantity": "energy for the atom to leave as its plain halide", "definition": "[the starting surface] → [the surface without its Cu atom and 2 Cl] + CuCl₂", "eV": {"r²SCAN+rVV10": 3.57, "HSE06-D3(BJ)": 3.71, "rev-vdW-DF2": 2.79, "RPBE": 1.26}, "agreement": "The 3 methods with dispersion agree on the sign, and span 0.92 eV, or 26% of r²SCAN+rVV10's value. RPBE, without dispersion, has the same sign as r²SCAN+rVV10."}, {"quantity": "energy of the whole removal from this site", "definition": "[the starting surface] + 2 CH₃SH → [the surface without its Cu atom and 2 Cl] + Cu(SCH₃)₂ + 2 HCl", "eV": {"r²SCAN+rVV10": 3.58, "HSE06-D3(BJ)": 3.83, "rev-vdW-DF2": 2.7, "RPBE": 1.24}, "agreement": "The 3 methods with dispersion agree on the sign, and span 1.13 eV, or 32% of r²SCAN+rVV10's value. RPBE, without dispersion, has the same sign as r²SCAN+rVV10."}, {"quantity": "energy of the whole removal from the bulk crystal", "definition": "[one Cu atom's share of the bulk crystal] + 2 CH₃SH → Cu(SCH₃)₂ + 2 HCl", "eV": {"r²SCAN+rVV10": 2.03, "HSE06-D3(BJ)": 2.24, "rev-vdW-DF2": 1.47, "RPBE": 0.51}, "agreement": "The 3 methods with dispersion agree on the sign, and span 0.77 eV, or 38% of r²SCAN+rVV10's value. RPBE, without dispersion, has the same sign as r²SCAN+rVV10."}], "notes": ["In 5 of the slabs the program warned of a lower magnetic state than the order that is kept.", "In RPBE and rev-vdW-DF2 a slab has next to no gap where r²SCAN+rVV10 gives it one, so those values are less sure.", "HSE06-D3(BJ)'s values are less sure, since the program warned of the surface without its Cu atom and 2 Cl (lower energy magnetic state).", "rev-vdW-DF2's values are less sure, since the program warned of the starting surface, the surface with 1 SCH₃ on its Cu atom and 1 Cl fewer, the surface with 2 SCH₃ on its Cu atom and 2 Cl fewer, the surface without its Cu atom and 2 Cl and CuCl₂ (lower energy magnetic state, unconfirmed state, fractionally occupied shell).", "RPBE's values are less sure, since the program warned of the starting surface, the surface with 1 SCH₃ on its Cu atom and 1 Cl fewer, the surface with 2 SCH₃ on its Cu atom and 2 Cl fewer, the surface without its Cu atom and 2 Cl and CuCl₂ (lower energy magnetic state, changed orbitals)."], "states": {"about": "All of these are r²SCAN+rVV10's, unless a key names another method. An atom's number is its place in the cell, and a bonded neighbour is any atom within about 1.3 times the sum of the covalent radii. Atoms' moments are Hirshfeld's. A slab's gap and edges are those of the whole thin slab at its k-points, surface states and underside included, so they aren't the material's own. Where a molecule has no bound empty level, its LUMO is a state of its box. The dipole is the whole cell's, and is positive where its positive end is on top. Numbers differ from state to state. Positions are those of the reacting atom, its ligands and their bonded neighbours, or of the atoms around a vacancy, with the vacuum along +z.", "each": [{"state": "the starting surface", "formula": "Cu₃₀Cl₆₀", "bonded_neighbours_Å": {"Cu22": "Cl46 2.28, Cl54 2.28, Cl73 2.28, Cl81 2.28"}, "bonds_that_tie_it_to_the_surface_Å": {"Cu22": [2.28, 2.28, 2.28, 2.28]}, "bader_charges_e": {"Cu22": 1.01}, "moments_muB": {"cell": 30.0, "Cu22": 0.58, "sizes on the other Cu": "0.58 to 0.58"}, "gap_eV": {"r²SCAN+rVV10": 0.87, "HSE06-D3(BJ)": 2.53}, "band_edges_from_the_vacuum_eV": {"r²SCAN+rVV10": {"highest_filled": -7.12, "lowest_empty": -6.25}, "HSE06-D3(BJ)": {"highest_filled": -7.99, "lowest_empty": -5.46}}, "dipole_e_Å": 0.0, "positions_Å": "Cu22 5.84 7.99 13.11; Cl46 7.50 8.77 11.75; Cl54 5.40 6.21 11.75; Cl73 6.27 9.77 14.47; Cl81 4.18 7.21 14.47"}, {"state": "the surface with 1 SCH₃ on its Cu atom and 1 Cl fewer", "formula": "Cu₃₀CH₃SCl₅₉", "other_starts_relaxed_by_dft_lie_higher_by_eV": [0.0, 0.0], "bonded_neighbours_Å": {"Cu22": "Cl54 2.29, Cl46 2.29, Cl72 2.29, Cl80 2.29, S90 2.64"}, "bonds_that_tie_it_to_the_surface_Å": {"Cu22": [2.29, 2.29, 2.29, 2.29]}, "ligands'_bonds_to_metal_atoms_Å": ["SCH₃: S90–Cu6 2.25, S90–Cu10 2.25, S90–Cu22 2.64"], "rise_from_its_starting_place_Å": 0.04, "bader_charges_e": {"Cu22": 1.0, "S90": -0.3, "sum over the ligands": -0.18}, "moments_muB": {"cell": 30.0, "Cu22": 0.59, "S90": 0.33, "sizes on the other Cu": "0.52 to 0.58"}, "gap_eV": {"r²SCAN+rVV10": 0.53, "HSE06-D3(BJ)": 2.17}, "dipole_e_Å": 0.37}, {"state": "the surface with 2 SCH₃ on its Cu atom and 2 Cl fewer", "formula": "Cu₃₀C₂H₆S₂Cl₅₈", "other_starts_relaxed_by_dft_lie_higher_by_eV": [0.0, 0.11], "bonded_neighbours_Å": {"Cu22": "S94 2.25, S89 2.58, Cl54 2.30, Cl79 2.32, Cl46 2.33"}, "bonds_that_tie_it_to_the_surface_Å": {"Cu22": [2.3, 2.32, 2.33]}, "ligands'_bonds_to_metal_atoms_Å": ["SCH₃: S89–Cu6 2.25, S89–Cu10 2.26, S89–Cu22 2.58", "SCH₃: S94–Cu18 2.25, S94–Cu19 2.61, S94–Cu22 2.25"], "rise_from_its_starting_place_Å": 0.07, "bader_charges_e": {"Cu22": 0.91, "S89": -0.31, "S94": -0.29, "sum over the ligands": -0.39}, "moments_muB": {"cell": 30.0, "Cu22": 0.53, "S89": 0.32, "S94": 0.33, "sizes on the other Cu": "0.52 to 0.59"}, "gap_eV": {"r²SCAN+rVV10": 0.53, "HSE06-D3(BJ)": 2.18}, "band_edges_from_the_vacuum_eV": {"r²SCAN+rVV10": {"highest_filled": -6.12, "lowest_empty": -5.59}, "HSE06-D3(BJ)": {"highest_filled": -6.96, "lowest_empty": -4.78}}, "dipole_e_Å": 0.7, "positions_Å": "Cu6 9.53 7.13 13.11; Cu10 7.39 4.57 13.09; Cu18 7.96 10.55 13.10; Cu19 4.28 11.40 13.14; Cu22 5.90 7.92 13.18; Cl46 7.49 8.78 11.71; Cl54 5.36 6.20 11.76; Cl79 4.14 7.22 14.52; S89 7.72 6.46 14.27; C90 8.10 6.09 16.00; H91 8.82 5.27 16.05; H92 7.18 5.81 16.50; H93 8.53 6.98 16.46; S94 6.12 9.90 14.22; C95 6.42 9.74 16.00; H96 6.43 10.75 16.42; H97 5.61 9.16 16.43; H98 7.38 9.26 16.17"}, {"state": "CH₃SH", "formula": "CH₄S", "bonded_neighbours_Å": {"H1": "S2 1.34"}, "bader_charges_e": {"H1": -0.06, "S2": 0.02}}, {"state": "HCl", "formula": "HCl", "bonded_neighbours_Å": {"H1": "Cl2 1.28"}, "bader_charges_e": {"H1": 0.29, "Cl2": -0.29}}, {"state": "the surface without its Cu atom and 2 Cl", "formula": "Cu₂₉Cl₅₈", "other_starts_relaxed_by_dft_lie_higher_by_eV": [0.18, 0.59], "bonded_neighbours_Å": {"Cl53": "Cu24 2.13, Cu10 2.65", "Cl45": "Cu18 2.13, Cu6 2.65", "Cu24": "Cl53 2.13, Cl84 2.23, Cl61 2.26, Cl81 2.55", "Cu18": "Cl45 2.13, Cl69 2.23, Cl39 2.26, Cl70 2.55", "Cu10": "Cl54 2.27, Cl51 2.28, Cl62 2.29, Cl59 2.32, Cl53 2.65", "Cu6": "Cl54 2.27, Cl51 2.28, Cl46 2.29, Cl43 2.32, Cl45 2.65"}, "moments_muB": {"cell": 29.0, "sizes on the other Cu": "0.57 to 0.59"}, "gap_eV": {"r²SCAN+rVV10": 0.5, "HSE06-D3(BJ)": 2.05}, "dipole_e_Å": 0.07, "positions_Å": "Cu6 9.26 7.32 13.03; Cu10 7.19 4.78 13.03; Cu18 7.91 10.75 12.78; Cu24 3.55 5.42 12.78; Cl45 7.45 8.87 11.88; Cl53 5.30 6.25 11.88"}, {"state": "Cu(SCH₃)₂", "formula": "CuC₂H₆S₂", "bonded_neighbours_Å": {"Cu1": "S7 2.08, S2 2.08"}, "bader_charges_e": {"Cu1": 0.51, "S2": -0.29, "S7": -0.29}, "moments_muB": {"molecule": 1.0, "S2": 0.33, "S7": 0.33, "Cu1": 0.27}, "homo_lumo_gap_eV": {"r²SCAN+rVV10": 1.06, "HSE06-D3(BJ)": 1.6}, "positions_Å": "Cu1 10.04 8.02 7.84; S2 11.43 6.48 8.03; C3 13.04 7.31 8.15; H4 13.80 6.55 8.29; H5 13.25 7.86 7.23; H6 13.06 8.00 8.99; S7 8.64 9.55 7.66; C8 7.04 8.71 7.47; H9 6.26 9.47 7.41; H10 7.03 8.11 6.56; H11 6.84 8.06 8.33"}, {"state": "CuCl₂", "formula": "CuCl₂", "bonded_neighbours_Å": {"Cu1": "Cl2 2.03, Cl3 2.03"}, "bader_charges_e": {"Cu1": 0.87, "Cl3": -0.43}, "moments_muB": {"molecule": 1.0, "Cu1": 0.49, "Cl2": 0.26, "Cl3": 0.26}}]}, "run_times": ["r²SCAN+rVV10 relaxation in our DFT code, with the learned potential PET-MAD choosing the steps, 14 runs (87 to 98 atoms): 189 to 830 s each on 16 vCPUs (AMD EPYC, Intel Xeon).", "r²SCAN+rVV10 single point in our DFT code, with a search for lower electronic states, 14 runs (87 to 98 atoms): 120 to 437 s each on 16 vCPUs (AMD EPYC, Intel Xeon, Intel Xeon 6975P-C).", "search for low forms with the learned potential PET-MAD and D3(BJ), 7 runs (87 to 98 atoms): 667 to 1,837 s each on 16 vCPUs (AMD EPYC, Intel Xeon).", "search for low forms with the learned potential PET-MAD and D3(BJ) (90 atoms): 885 s on 32 vCPUs (Intel Xeon).", "rev-vdW-DF2 single point in our DFT code, with a search for lower electronic states, 5 runs (87 to 98 atoms): 92 to 1,000 s each on 16 vCPUs (AMD EPYC, Intel Xeon, Intel Xeon 6975P-C).", "RPBE single point in our DFT code, with a search for lower electronic states, 5 runs (87 to 98 atoms): 75 to 161 s each on 16 vCPUs (AMD EPYC, Intel Xeon 6975P-C).", "HSE06-D3(BJ) single point in our DFT code, with a search for lower electronic states, 3 runs (87 to 90 atoms): 19 to 24 s each on one H200.", "anneals by molecular dynamics, and relaxations with a learned potential, and not DFT, 4 runs (87 to 98 atoms): 73 to 106 s each on one shared H100.", "HSE06-D3(BJ) single point in our DFT code, with a search for lower electronic states, 2 runs (94 to 98 atoms): 24 to 25 s each on one H100.", "search for a molecule's low forms with the learned potential OrbMol-v2, 4 runs (2 to 11 atoms): 9 to 25 s each on 8 vCPUs (AMD EPYC, Intel Xeon).", "r²SCAN+rVV10 relaxation of a molecule in our DFT code, with the learned potential OrbMol-v2 choosing the steps, 4 runs (2 to 11 atoms): 13 to 459 s each on 16 vCPUs (AMD EPYC, Intel Xeon).", "r²SCAN+rVV10 single point of a molecule in our DFT code, with a search for lower electronic states, 3 runs (2 to 6 atoms): 37 to 78 s each on 8 vCPUs (AMD EPYC).", "rev-vdW-DF2 single point of a molecule in our DFT code, with a search for lower electronic states, 3 runs (2 to 6 atoms): 21 to 66 s each on 8 vCPUs (AMD EPYC).", "RPBE single point of a molecule in our DFT code, with a search for lower electronic states, 3 runs (2 to 6 atoms): 9 to 74 s each on 8 vCPUs (AMD EPYC).", "HSE06-D3(BJ) single point of a molecule in our DFT code, with a search for lower electronic states, 2 runs (2 to 6 atoms): 17 to 25 s each on 8 vCPUs (AMD EPYC).", "ωB97M-V single point of a molecule in our DFT code, with a search for lower electronic states, 2 runs (2 to 6 atoms): 60 to 85 s each on 8 vCPUs (AMD EPYC).", "r²SCAN+rVV10 single point of a molecule in our DFT code, with a search for lower electronic states (11 atoms): 117 s on 16 vCPUs (Intel Xeon).", "rev-vdW-DF2 single point of a molecule in our DFT code, with a search for lower electronic states (11 atoms): 84 s on 16 vCPUs (Intel Xeon 6975P-C).", "RPBE single point of a molecule in our DFT code, with a search for lower electronic states (11 atoms): 83 s on 16 vCPUs (Intel Xeon Platinum 8259CL).", "HSE06-D3(BJ) single point of a molecule in our DFT code, with a search for lower electronic states (11 atoms): 12 s on one H100.", "ωB97M-V single point of a molecule in our DFT code, with a search for lower electronic states (11 atoms): 20 s on one H100.", "HSE06-D3(BJ) single point of a molecule in our DFT code, with a search for lower electronic states (3 atoms): 17 s on one H200.", "ωB97M-V single point of a molecule in our DFT code, with a search for lower electronic states (3 atoms): 19 s on one H200.", "r²SCAN+rVV10 single point of the bulk crystal in our DFT code, with a search for lower electronic states (3 atoms): 8 s on 16 vCPUs (AMD EPYC).", "rev-vdW-DF2 single point of the bulk crystal in our DFT code, with a search for lower electronic states (3 atoms): 7 s on 16 vCPUs (AMD EPYC).", "RPBE single point of the bulk crystal in our DFT code, with a search for lower electronic states (3 atoms): 7 s on 16 vCPUs (AMD EPYC).", "HSE06-D3(BJ) single point of the bulk crystal in our DFT code, with a search for lower electronic states (3 atoms): 12 s on one H100."]}